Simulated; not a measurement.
{"subject": "Diffusion of one Mo adatom on Rh(110)", "series": ["Adatoms on Rh(110), in which the adatom changes", "Mo adatoms on metals' fcc (110) faces, in which the substrate's metal changes"], "substrate": "The cell has Rh₈₄ and one adatom, in 10.69 × 11.34 Å at 90°, and is 23.5 Å high. It was cut from the fcc crystal (a = 3.780 Å in PBEsol), with close-packed rows along x, and its lowest 36 atoms are held. The clean slab was relaxed in each semilocal method, also from one random shake, which found nothing lower by over 0.02 eV. No other reconstruction was tried, whatever the real face does.", "method": {"PBEsol": "Plane-wave PAW in the DFT code, with a cutoff of 420 eV (the middle of a smooth one), 3 × 3 k-points centred on Γ, Gaussian smearing of 0.15 eV extrapolated to zero, and a dipole correction. Spin is collinear, with a free moment. Each site and saddle is converged to 0.03 eV/Å on DFT's own forces, and each saddle's DFT curvature along its path is negative or nearly zero, unless a doubt says otherwise. Forces had an SCF tolerance of 1e-6 eV an atom, which is looser than the default. Each energy had the default, and the program's search for lower electronic states. In a magnetic slab that search keeps the order of the slab's moments.", "r²SCAN+rVV10": "Converged in the same way at its own lattice constant (+0.2%), with a cutoff of 450 eV. Its points began at PBEsol's, and it had no search of its own for other sites or paths.", "RPBE": "Converged in the same way at its own lattice constant (+1.9%), with a cutoff of 420 eV. Its points began at PBEsol's, and it had no search of its own for other sites or paths.", "search": "The learned potential PET-MAD-S v1.6.0, corrected to this case's 27 PBEsol points, proposed the structures. From 7 unlike places it found 2 sites and traced 5 paths between sites, and 2 exchanges with one surface atom, of which DFT followed the lowest if it came within about 0.6 eV of the hops. Every energy here is DFT's, but which sites a saddle joins, and the stability of each point in other directions, rest on that corrected potential.", "left_out": "The energies have no zero-point or thermal part, and no spin–orbit coupling. The cell is neutral, and the surface has no defects but those named."}, "known_errors": ["Against 87 measured barriers on flat faces, mostly of metals, r²SCAN+rVV10's median error is 26% (0.08 eV), more often too high than too low, which misses our mark of 20%. Between cases that share an adatom or a substrate and differ by over 0.1 eV, it has the right order in 169 of 186 pairs, with a mean error of 47% of the mean difference. The measurements have errors too, and those of different laboratories sometimes differ severalfold. On the 67 that all three have, the median errors are 25% in r²SCAN+rVV10, 26% in PBEsol and 19% in RPBE.", "Against 26 measured adsorption energies of metal atoms, nearly all on metals, r²SCAN+rVV10's median error is 26% (0.53 eV; always guessing the measured median gives 15%), and it binds too strongly in 21. That misses our mark of 10%.", "A harder search from other starts, begun on another potential, was made for 24 random cases of this sort. It changed none of 31 barriers by over 0.03 eV, and 2 more had a value in only one of the searches. Rearranged structures are only met by chance, and it met one over 0.1 eV below the usual search's lowest in 1 of those cases. In one its lowest site was 1.6 eV (20%) higher.", "In 15 random cases on flat metals, two more layers with a finer k-mesh and more vacuum changed barriers by a mean of 0.01 eV (2% of their mean size) and at most 0.03 eV, and adsorption energies by a mean of 0.04 eV (1% or less of their mean size) and at most 0.14 eV. In 1 case the larger cell gave no barrier. In one more the two cells' lowest sites were unlike structures, 2.8 eV apart.", "In 11 random cases on flat metals, a wider cell changed barriers by a mean of 0.01 eV (3% of their mean size) and at most 0.07 eV, and adsorption energies by a mean of 0.04 eV (1% of their mean size) and at most 0.11 eV. In one more the two cells' lowest sites were unlike structures, 1.1 eV apart."], "meanings": "An adsorption energy is from the clean slab and the free atom, and is negative where the atom binds. A barrier for hopping is the highest saddle on the lowest route that was found from the adatom's lowest site to a copy of it, less that site's energy. A structure counts as rearranged, and not as a site, if an atom of the slab has left its place, or if the adatom lies over 2 Å below where it would touch the slab from above (by covalent radii). In an exchange the adatom takes a surface atom's place, and that atom becomes the adatom. Its barrier also counts from the lowest site.", "doubts": ["Some of these results are doubtful; see the notes after them."], "energies_eV": {"barrier for hopping, in the easiest direction": {"PBEsol": 0.403, "r²SCAN+rVV10": 0.357, "RPBE": 0.36}, "barrier for hopping, in any other direction": {"PBEsol": 2.0, "r²SCAN+rVV10": 1.681, "RPBE": 1.665}, "barrier for exchange with a surface atom": {"PBEsol": 0.446, "r²SCAN+rVV10": 0.345, "RPBE": 0.35}, "adsorption energy": {"PBEsol": -6.495, "r²SCAN+rVV10": -5.244, "RPBE": -5.003}, "adsorption energy in the rearranged structure": {"PBEsol": -7.193}}, "agreement_between_methods": ["The barrier for hopping spans 0.046 eV among these 3 methods, or 12% of their mean size.", "The adsorption energy spans 1.492 eV among these 3 methods, or 27% of their mean size.", "Of the easiest hop and exchange, the easiest hop is lower in PBEsol, while the two lie within 0.02 eV in r²SCAN+rVV10 and RPBE.", "They agree on the sign of each energy that more than one of them gives."], "rates_per_second": {"about": "At 25, 100, 250 and 400 °C, for crossing one copy of that saddle from the site that its barrier counts from, by transition-state theory with no tunnelling or recrossing. Every method takes PBEsol's prefactors, which treat the adatom alone, on a held slab, as a quantum harmonic oscillator. The prefactors haven't been checked against measurements, and an error of 0.1 eV in a barrier changes a rate 49-fold at 25 °C and 5.6-fold at 400 °C.", "hopping, in the easiest direction": {"prefactor": "2.0e12, 2.0e12, 2.0e12, 2.0e12 (from vibrations of 2.4, 3.6 and 6.6 THz at the site, and 5.3 and 5.5 THz across the saddle)", "PBEsol": "3.1e5, 7.2e6, 2.6e8, 1.9e9", "r²SCAN+rVV10": "1.8e6, 3.0e7, 7.2e8, 4.2e9", "RPBE": "1.6e6, 2.7e7, 6.8e8, 4.0e9", "fastest_over_slowest": "6, 4.2, 2.8, 2.2"}, "hopping, in any other direction": {"prefactor": "1.6e12, 1.6e12, 1.6e12, 1.6e12 (from vibrations of 2.4, 3.6 and 6.6 THz at the site, and 5.3 and 6.8 THz across the saddle)", "PBEsol": "2.5e-22, 1.6e-15, 8.7e-8, 1.7e-3", "r²SCAN+rVV10": "6.1e-17, 3.2e-11, 1.0e-4, 4.2e-1", "RPBE": "1.1e-16, 5.2e-11, 1.5e-4, 5.5e-1", "fastest_over_slowest": "4.6e5, 3.3e4, 1.7e3, 3.2e2"}, "exchange with a surface atom": {"prefactor": "2.0e12, 2.0e12, 2.0e12, 2.0e12 (assumed to be that for hopping in the easiest direction, so these rates may be tenfold off or more)", "PBEsol": "5.8e4, 1.9e6, 1.0e8, 9.1e8", "r²SCAN+rVV10": "2.9e6, 4.4e7, 9.4e8, 5.2e9", "RPBE": "2.4e6, 3.7e7, 8.4e8, 4.8e9", "fastest_over_slowest": "51, 23, 9.4, 5.7"}}, "routes_in_PBEsol": {"barrier for hopping, in the easiest direction": "The route runs along the close-packed rows. On the corrected potential the route has 3 moves, of 1.2, 0.4 and 1.2 Å, and advances by (-2.7, 0.0) Å.", "barrier for hopping, in any other direction": "The route runs across the close-packed rows. On the corrected potential the route has 1 move, of 3.8 Å, and advances by (0.0, -3.8) Å.", "barrier for exchange with a surface atom": "On the corrected potential the Rh atom that is pushed out ends 4.4 Å from where the adatom was, across the close-packed rows."}, "sites_and_saddles_in_PBEsol": {"lowest site": {"place": "a hollow of the trough", "nearest_neighbours_A": "1 Rh at 2.43, 4 Rh at 2.48", "height_over_the_clean_slab's_outermost_atom_A": 1.14, "most_displaced_atom_of_the_slab": "Rh, by 0.14 Å", "adatom's_Bader_charge_e": 0.7, "adatom's_Hirshfeld_moment_muB": 0.0, "change_in_the_work_function_eV": -0.22, "atoms_around_the_adatom_A": "Mo 0.00 0.00 0.00; Rh 0.00 0.00 -2.43; Rh -1.35 1.80 -1.04; Rh -1.35 -1.80 -1.04; Rh 1.35 1.80 -1.04; Rh 1.35 -1.80 -1.04; Rh -2.69 0.00 -2.35; Rh 2.69 0.00 -2.35"}, "saddle of the hop in the easiest direction": {"energy_over_the_lowest_site_eV": 0.403, "place": "0.6 Å from a long bridge, in the trough", "nearest_neighbours_A": "2 Rh at 2.32, 1 Rh at 2.39", "height_over_the_clean_slab's_outermost_atom_A": 0.95, "most_displaced_atom_of_the_slab": "Rh, by 0.22 Å", "adatom's_Bader_charge_e": 0.72, "adatom's_Hirshfeld_moment_muB": 0.0, "change_in_the_work_function_eV": -0.21, "adatom's_rough_share_of_the_motion_along_the_path": 0.67, "atoms_around_the_adatom_A": "Mo 0.00 0.00 0.00; Rh -0.64 2.07 -0.83; Rh -0.64 -2.07 -0.83; Rh 0.80 0.00 -2.25; Rh -1.92 0.00 -2.06; Rh 2.03 1.83 -0.89; Rh 2.04 -1.84 -0.89; Rh -3.31 1.92 -0.92; Rh -3.31 -1.93 -0.92; Rh 3.42 0.00 -2.13; Rh -0.61 1.90 -3.52; Rh -0.61 -1.90 -3.52"}, "saddle of the hop in another direction": {"energy_over_the_lowest_site_eV": 2.0, "place": "a short bridge, on a row", "nearest_neighbours_A": "2 Rh at 2.20", "height_over_the_clean_slab's_outermost_atom_A": 1.69, "most_displaced_atom_of_the_slab": "Rh, by 0.15 Å", "adatom's_Bader_charge_e": 0.57, "adatom's_Hirshfeld_moment_muB": 1.03, "cell's_moment_muB": 0.66, "change_in_the_work_function_eV": -0.57, "adatom's_rough_share_of_the_motion_along_the_path": 0.99, "atoms_around_the_adatom_A": "Mo 0.00 0.00 0.00; Rh -1.48 0.00 -1.63; Rh 1.48 0.00 -1.63; Rh 0.00 -1.87 -2.87; Rh 0.00 1.87 -2.87; Rh -1.33 -3.78 -1.67; Rh 1.33 -3.78 -1.67; Rh -1.33 3.78 -1.67; Rh 1.33 3.78 -1.67; Rh -2.68 -1.90 -2.88; Rh 2.68 -1.90 -2.88; Rh -2.68 1.90 -2.88; Rh 2.68 1.90 -2.88; Rh 4.05 0.00 -1.68; Rh -4.05 0.00 -1.68"}, "saddle of the exchange": {"energy_over_the_lowest_site_eV": 0.446, "nearest_neighbours_A": "1 Rh at 2.25, 3 Rh at 2.42", "height_over_the_clean_slab's_outermost_atom_A": 0.73, "most_displaced_atom_of_the_slab": "Rh, by 0.90 Å, with its neighbours 1 Mo at 2.25, 1 Rh at 2.54, 1 Rh at 2.55 Å", "adatom's_Bader_charge_e": 0.76, "adatom's_Hirshfeld_moment_muB": 0.0, "change_in_the_work_function_eV": -0.08, "adatom's_rough_share_of_the_motion_along_the_path": 0.29, "atoms_around_the_adatom_A": "Mo 0.00 0.00 0.00; Rh -0.01 -2.24 -0.20; Rh -0.01 2.33 -0.64; Rh 1.37 0.36 -1.96; Rh -1.38 0.36 -1.96; Rh 2.62 -1.51 -0.69; Rh -2.64 -1.52 -0.69; Rh 2.67 2.27 -0.70; Rh -2.68 2.27 -0.70; Rh -0.01 -1.52 -3.27; Rh -0.01 2.29 -3.31; Rh 1.37 -3.42 -1.99; Rh -1.38 -3.43 -1.99"}, "end of the exchange": {"nearest_neighbours_A": "1 Rh at 2.39, 1 Rh at 2.52, 1 Rh at 2.57, 1 Rh at 2.58, 2 Rh at 2.62, 1 Rh at 2.64, 1 Rh at 2.74", "height_over_the_clean_slab's_outermost_atom_A": 0.01, "most_displaced_atom_of_the_slab": "Rh, by 2.44 Å, with its neighbours 1 Mo at 2.39, 1 Rh at 2.55, 1 Rh at 2.60, 1 Rh at 2.67 Å", "place": "in the place of the atom that it pushed out", "adatom's_Bader_charge_e": 0.9, "adatom's_Hirshfeld_moment_muB": 0.0, "change_in_the_work_function_eV": -0.1, "atoms_around_the_adatom_A": "Mo 0.00 0.00 0.00; Rh -1.13 -1.67 1.27; Rh 1.31 -1.78 -1.20; Rh -0.02 0.11 -2.56; Rh -1.36 -1.79 -1.26; Rh -1.34 1.93 -1.15; Rh 2.62 0.08 0.01; Rh 1.31 1.97 -1.18; Rh -2.74 0.06 0.03; Rh -0.02 -3.67 0.03; Rh 2.66 0.09 -2.58; Rh -2.71 0.09 -2.59; Rh -0.02 3.88 0.00"}, "other site 1": {"energy_over_the_lowest_site_eV": 0.365, "place": "0.2 Å from a long bridge, in the trough", "nearest_neighbours_A": "2 Rh at 2.30, 1 Rh at 2.40, 1 Rh at 2.51", "height_over_the_clean_slab's_outermost_atom_A": 0.84, "most_displaced_atom_of_the_slab": "Rh, by 0.34 Å", "adatom's_Bader_charge_e": 0.72, "adatom's_Hirshfeld_moment_muB": 0.0, "change_in_the_work_function_eV": -0.17, "atoms_around_the_adatom_A": "Mo 0.00 0.00 0.00; Rh -0.26 2.18 -0.67; Rh -0.25 -2.19 -0.67; Rh 1.17 0.00 -2.10; Rh -1.56 0.00 -1.97; Rh 2.42 1.87 -0.80; Rh 2.42 -1.88 -0.80; Rh -2.92 1.92 -0.80; Rh -2.92 -1.92 -0.80; Rh -0.22 1.90 -3.39; Rh -0.22 -1.91 -3.39"}}, "clean_surface": {"work_function_eV": {"PBEsol": 4.78, "r²SCAN+rVV10": 4.71, "RPBE": 4.5}, "top_layer's_d_band_centre_from_the_Fermi_level_eV": {"PBEsol": {"Rh": -1.75}}, "largest_Hirshfeld_moment_of_an_atom_muB": {"PBEsol": 0.0, "r²SCAN+rVV10": 0.97, "RPBE": 0.0}}, "free_atom": {"moment_muB": {"PBEsol": 6.0, "r²SCAN+rVV10": 6.0, "RPBE": 6.0}}, "notes_on_the_results": {"doubts": ["The search met a structure in which the atom has gone beneath the surface, or displaced or reacted with its atoms, and which is 0.70 eV lower in PBEsol. So any barriers are those of a metastable adatom. In PBEsol that structure is the exchange's end.", "The clean slab is magnetic in r²SCAN+rVV10 (up to 0.97 μB on an atom), but not in PBEsol and RPBE. That magnetism may be an error of the functional, which its values then carry."]}, "run_times": ["r²SCAN+rVV10 relaxation of a bulk metal in the DFT code (1 atoms): 9 s on 8 vCPUs (AMD EPYC).", "r²SCAN+rVV10 relaxation of a clean slab (84 atoms): 2,043 s on 16 vCPUs (AMD EPYC).", "PBEsol relaxation of a bulk metal in the DFT code (1 atoms): 8 s on 8 vCPUs (AMD EPYC).", "PBEsol relaxation of a clean slab, 2 runs (84 atoms): 88 to 456 s each on 16 vCPUs (AMD EPYC).", "search for sites and paths on the learned potential PET-MAD-S v1.6.0 (85 atoms): 308 s on 8 vCPUs (AMD EPYC).", "PBEsol single points that steer the search in the DFT code, 4 runs (85 atoms): 146 to 437 s each on 16 vCPUs (AMD EPYC, Intel Xeon).", "search for sites and paths on the learned potential PET-MAD-S v1.6.0, corrected to the DFT points so far, 4 runs (85 atoms): 259 to 727 s each on 8 vCPUs (AMD EPYC, Intel Xeon).", "PBEsol points that settle a minimum, and its search for lower states, in the DFT code, 3 runs (85 atoms): 408 to 1,050 s each on 16 vCPUs (AMD EPYC, Intel Xeon).", "PBEsol points that settle a saddle, and its search for lower states, in the DFT code, 4 runs (85 atoms): 525 to 1,185 s each on 16 vCPUs (AMD EPYC, Intel Xeon).", "PBEsol single point of a clean slab, with the search for lower states, in the DFT code (84 atoms): 378 s on 16 vCPUs (AMD EPYC).", "PBEsol states of a free atom in the DFT code (1 atoms): 10 s on 8 vCPUs (AMD EPYC).", "PBEsol single points for the adatom's vibrations in the DFT code, 3 runs (85 atoms): 168 to 665 s each on 16 vCPUs (AMD EPYC, Intel Xeon).", "r²SCAN+rVV10 single point of a clean slab, with the search for lower states, in the DFT code (84 atoms): 506 s on 16 vCPUs (AMD EPYC).", "r²SCAN+rVV10 states of a free atom in the DFT code (1 atoms): 25 s on 8 vCPUs (AMD EPYC).", "r²SCAN+rVV10 points that settle a minimum, and its search for lower states, in the DFT code (85 atoms): 998 s on 16 vCPUs (Intel Xeon).", "r²SCAN+rVV10 points that settle a saddle, and its search for lower states, in the DFT code, 4 runs (85 atoms): 1,342 to 2,540 s each on 16 vCPUs (AMD EPYC, Intel Xeon).", "RPBE relaxation of a bulk metal in the DFT code (1 atoms): 8 s on 8 vCPUs (AMD EPYC).", "RPBE relaxation of a clean slab, 2 runs (84 atoms): 84 to 387 s each on 16 vCPUs (AMD EPYC).", "RPBE single point of a clean slab, with the search for lower states, in the DFT code (84 atoms): 395 s on 16 vCPUs (AMD EPYC).", "RPBE states of a free atom in the DFT code (1 atoms): 9 s on 8 vCPUs (AMD EPYC).", "RPBE points that settle a minimum, and its search for lower states, in the DFT code (85 atoms): 855 s on 16 vCPUs (Intel Xeon).", "RPBE points that settle a saddle, and its search for lower states, in the DFT code, 4 runs (85 atoms): 751 to 1,823 s each on 16 vCPUs (AMD EPYC, Intel Xeon)."]}